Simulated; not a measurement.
{"formula": "SmRh2Si2", "space_group": "I4/mmm", "property": "relaxed structure and formation energy", "method": {"name": "r²SCAN", "program": "our DFT code", "known_error": "On compounds of trivalent lanthanides with 4f in the core in our tests, it missed measured volumes by 1.5% and five formation enthalpies by 0.1 eV per atom on average. Its competing phases and elements may have used one too. Put on one zero, their energies agreed within 0.13 meV per atom in nine of ten, but about one magnetic run in fifty ended in another state."}, "notes": ["A learned potential took the relaxation's first steps, and DFT finished it. No distortion of lower symmetry was looked for, except any that an order of spins or orbitals brings, so the crystal may be unstable against one.", "The hull is built from a list of measured and predicted phases of these elements, in the same method. Most of those were relaxed by a learned potential and then loosely by DFT, which in a few left the potential's cell as it was.", "The states at the Fermi level are averaged over about 0.1 eV.", "The formation energy is relative to rhombohedral Sm, fcc Rh and diamond Si.", "Our list of phases has no other structure of this formula, so none was compared.", "Sm is calculated as trivalent, with its 4f electrons held in the core, so their moment and levels are left out. Its PAW file is pslibrary's, regenerated with an added f projector that was set by agreement with VASP.", "Holding 4f in the core leaves false steps in formation energy from one lanthanide to the next. The energy above the hull mostly cancels these steps. A frozen 4f shell overstates the lanthanides' contraction. In our r²SCAN tests against measured cells, insulators' volumes were typically 2% too large with Pr or Nd and 1 to 2% too small with Dy to Tm, against 0.5% too large with Y, La or Lu."], "structure": {"cell": {"a": 4.066, "c": 10.057}, "sites": [["Sm", "2a", 0, 0, 0], ["Rh", "4d", 0, 0.5, 0.25], ["Si", "4e", 0, 0, 0.3759]], "relaxed_in": "r²SCAN", "before_relaxation": {"source": "a calculated one from the Materials Project", "space_group": "I4/mmm", "cell": {"a": 4.072, "c": 10.047}, "sites": [["Sm", "2a", 0, 0, 0], ["Rh", "4d", 0, 0.5, 0.25], ["Si", "4e", 0, 0, 0.376]]}}, "values": {"formation_energy_eV_per_atom": -1.186, "energy_above_hull_meV_per_atom": 0, "band_gap_eV": 0.0, "states_at_fermi_level_per_eV_per_atom": 0.45, "unenhanced_sommerfeld_coefficient_mJ_per_K2_per_mol_of_atoms": 1.07, "density_g_per_cm3": 8.24, "volume_Å3_per_atom": 16.63, "magnetic_order_without_4f_moments": "none", "dimensions_of_bonding": 3, "is_polar": false, "nearest_neighbours_Å": {"Rh–Si": 2.39, "Sm–Si": 3.13}, "neighbours": {"Sm": "8 Si at 3.13 Å and 8 Rh at 3.23 Å", "Rh": "4 Si at 2.39 Å, 4 Rh at 2.88 Å and 4 Sm at 3.23 Å", "Si": "4 Rh at 2.39 Å, 1 Si at 2.50 Å and 4 Sm at 3.13 Å"}, "lowest_mixture_of_other_formulas": [{"formula": "SmRh3Si2", "space_group": "Imma", "share_of_atoms": 0.436, "formation_energy_eV_per_atom": -1.132, "structure_is_by_analogy": true}, {"formula": "Sm2Rh3Si5", "space_group": "Ibam", "share_of_atoms": 0.364, "formation_energy_eV_per_atom": -1.032, "structure_is_from": "the Materials Project"}, {"formula": "Sm3Rh4Si4", "space_group": "Immm", "share_of_atoms": 0.2, "formation_energy_eV_per_atom": -1.114, "structure_is_by_analogy": true}], "energy_above_that_mixture_meV_per_atom": -94}, "measured": ["The measured magnetic order of its Sm atoms is antiferromagnetic, by magnetic susceptibility and heat capacity, on a single crystal, at low temperature (Kliemt et al., arXiv:1905.00716, 2019). The calculation holds the 4f electrons of Sm in the core, and so leaves out their moments.", "The measured Néel temperature of its Sm atoms is 64 K, by heat capacity, on a single crystal (Kliemt et al., arXiv:1905.00716, 2019). The calculation holds the 4f electrons of Sm in the core, and so leaves out their moments.", "The measured direction of the moments of its Sm atoms is in the basal plane (quoted by Dawczak-Dębicki et al., arXiv:2402.04072, 2024). The calculation holds the 4f electrons of Sm in the core, and so leaves out their moments.", "A real order can be non-collinear, or repeat over a longer distance than any of the few arrangements that are calculated."], "notes_on_the_results": {"notes": ["The relaxed crystal is itself among the listed phases, one from the Materials Project, and the Materials Project or the COD lists a sample in its space group.", "No lower state came from starting with parallel spins."]}, "run_times": {"relaxation_and_ground_state": ["The learned potential PET-OMat, first guess at the structure, which DFT may not use (5 atoms): 8 s on 4 vCPUs (AMD EPYC).", "Our DFT code, r²SCAN single point, 5 runs (5 atoms): from 5 s (400 k-points, light settings) to 9 s (1,125 k-points) on 4 vCPUs (AMD EPYC), summing to 35 s.", "Our DFT code, r²SCAN relaxation, 2 runs (5 atoms, 4 steps): 11 s (512 k-points) and 11 s (1,125 k-points) on 4 vCPUs (AMD EPYC).", "Our DFT code, r²SCAN single point with band energies (5 atoms, 512 k-points, bands at 284 k-points): 21 s on 4 vCPUs (AMD EPYC).", "Together these used 5.7 vCPU-minutes."]}}